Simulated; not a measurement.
{"formula": "LaPO4", "space_group": "P2_1/c", "property": "an insulator's band gap by Slater's half-occupation idea, a semilocal stand-in for GW", "method": {"name": "the DFT-1/2 method, starting from the crystal as relaxed in r²SCAN", "program": "VASP 6.6.1; Quantum ESPRESSO 7.5 for the free atoms' tabulated potentials", "run_in": "PBEsol-1/2", "in_general": "Ferreira, Marques and Teles's method (2008) adds to PBEsol the change in an atom's potential on losing half an electron, cut off to give the widest gap. It is self-consistent, without spin–orbit coupling. Against Tran and Blaha's measured gaps (2017), ours average 0.3 eV too wide for 32 semiconductors (at worst 1.0), and too narrow for five wide-gap oxides (0.5), seven wide-gap halides (1.0), and copper(I) oxide and halides (0.9). Quantum ESPRESSO's atomic code gives that change in the potential, and VASP the levels. Our own scripts trim the change, add it to the PAW data, choose the shells and radii, and find the band edges.", "caveats": ["Its base functional and its rule for d shells were kept here partly because the alternatives overshot measured gaps further, and this crystal may have been among those compared."]}, "values": {"band_gap_in_PBEsol-1/2_in_eV": 7.28, "excess_of_the_least_direct_gap_over_the_band_gap_in_PBEsol-1/2_in_eV": 0}, "structure": {"cell": {"a": 6.511, "b": 7.098, "c": 8.299, "beta": 126.42}, "sites": [["La", "4e", 0.1818, 0.16, 0.2826], ["P", "4e", 0.3078, 0.6637, 0.1953], ["O", "4e", 0.1172, 0.6694, 0.6194], ["O", "4e", 0.1959, 0.5078, 0.2507], ["O", "4e", 0.3292, 0.6074, 0.0264], ["O", "4e", 0.4187, 0.215, 0.1291]], "relaxed_in": "r²SCAN", "starting_structure": "a measured one from the Crystallography Open Database"}, "notes_on_the_results": {"notes": ["Band gap in PBEsol-1/2, by VASP, on the structure that r²SCAN gave: 7.28 eV, direct, at the zone-boundary point k = (0.5, 0, 0). Here k is in the reciprocal axes of the conventional cell.", "In plain PBEsol, the valence top's projection on the atoms' orbitals is 98% O p. Half an electron was taken from O 2p.", "The radius was scanned on a coarser k-mesh, where plain PBEsol gives a gap of 4.67 eV. With O 2p's potential cut off at 1.45, 1.70 and 1.98 Å, the gap is 7.05, 7.29 and 7.07 eV, so 1.70 Å was taken.", "With the correction, the projection is 99% O p at the valence top, and 97% La f at the conduction bottom.", "Band gap in r²SCAN itself, by our DFT code in the ground state: 5.37 eV, indirect, from the zone-boundary point k = (0.5, 0, 0) to a point near k = (0.32, 0, −0.37)."]}, "run_times": {"this_calculation": ["VASP, PBEsol-1/2 ground state and band-edge search, with the coarser runs that choose the correction (24 atoms, 36 k-points): 17 min on 16 vCPUs (Intel Xeon)."]}}